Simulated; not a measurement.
{"formula": "Y4In2O", "space_group": "P2_1/m", "property": "surface energy and work function", "of": {"face": "(0 1 0)", "terminations": ["2 Y, with Y2In2O at 1.71 Å beneath it as cut", "Y2In2O, with 2 Y at 1.71 Å beneath it as cut"]}, "method": {"name": "r²SCAN on a slab", "program": "dft", "known_error": "In our r²SCAN tests on four faces of Fe and Ni, work functions were 0.25 to 1.0 eV too low, and Fe's mean surface energy matched measurement; other magnets' are untested."}, "notes": ["The slab was started in the crystal's magnetic order, and no other was tried at the face.", "The surface stress is rough: in our test on one face of a metal, it went from 0.8 to 1.9 N/m with the mesh and the thickness.", "The cut breaks 14.8 Y–In (3.14 to 3.59 Å), 7.4 Y–Y (3.39 to 3.62 Å) and 1.9 Y–O (2.21 Å) bonds per nm², for the two new faces together.", "The slab's two sides differ, so its energy and stress are their means, and any pair of numbers is in the order of the terminations.", "The slab is bare and stoichiometric. A learned potential (PET-OMat) chose its cut and starting positions, from which r²SCAN relaxed it, with its middle held. A reconstruction may have been missed, and no other thickness was tried."], "caution": "The crystal's structure or ground state is in some doubt; see the notes after the results.", "values": {"mean_surface_energy_J_per_m2": 1.15, "work_function_eV": [2.6, 3.6], "mean_tensile_surface_stress_averaged_over_directions_N_per_m": 0.3, "outer_atoms_move_out_from_slab_middle_A": [{"Y": -0.1}, {"Y": {"least": -0.22, "greatest": -0.1}, "In": {"least": -0.31, "greatest": -0.08}, "O": -0.15}]}, "structure": {"cell": {"a": 6.37, "b": 6.851, "c": 9.068, "beta": 110.67}, "sites": [["Y", "2e", 0.0807, 0.25, 0.3513], ["Y", "2e", 0.1311, 0.25, 0.9497], ["Y", "4f", 0.464, 0.5024, 0.7236], ["In", "2e", 0.6926, 0.25, 0.0268], ["In", "2e", 0.8115, 0.25, 0.5873], ["O", "2e", 0.2984, 0.25, 0.208]], "relaxed_in": "r²SCAN", "starting_structure": "a calculated one from the Alexandria database", "slab": {"atoms": 28, "thickness_A": 13.7, "surface_cell": {"a": 6.37, "b": 9.06, "gamma": 110.5}}}, "ground_state": {"method": "r²SCAN", "program": "dft", "energy_above_hull_meV_per_atom": 40, "magnetic_order": "ferromagnetic", "kind_of_order_is_decided_in_this_method": false}, "notes_on_the_results": {"notes": ["Another cut of this face gives 1.08 J/m².", "The remaining notes are on the crystal's structure and ground state.", "The magnetic order is undecided, since a rougher run with opposed spins, which are slight within the atomic spheres, ended near or below parallel spins and wasn't followed up. DFT often gives a metal weak moments that the real one lacks, so this one's may not be real."]}, "run_times": {"this_property": ["The learned potential PET-OMat, first guess at the structure, which DFT may not use (14 atoms): 11 s on 4 vCPUs (AMD EPYC).", "The learned potential PET-OMat, screening and relaxations of candidate slabs, 3 runs (at most 96 atoms): from 45 s (1 face) to 3.0 min (14 faces) on 16 vCPUs, summing to 5.3 min.", "r²SCAN relaxation in a fixed cell, 5 runs (28 atoms, spin-polarised, cell with vacuum): from 2.3 min (24 k-points, 6 steps) to 5.3 min (24 k-points, 7 steps) on 16 vCPUs (AMD EPYC), summing to 18 min.", "r²SCAN single point, 8 runs (spin-polarised): from 87 s (14 atoms, 528 k-points) to 8.3 min (28 atoms, 54 k-points, cell with vacuum) on 16 vCPUs (AMD EPYC), summing to 24 min.", "Together these used 13 vCPU-hours.", "These runs were for 5 cuts of its faces together."]}}